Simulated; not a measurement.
{"formula": "RbScAs2O7", "space_group": "P2_1/c", "property": "refractive index and optical absorption", "method": {"name": "r²SCAN by independent particles, moved to HSE06's gap, without excitons, local fields, phonons or spin–orbit coupling", "program": "dft", "known_error": "In our tests on 54 crystals with direct gaps over 1.2 eV, it missed the refractive index measured below the gap by 3% on average, while Abbe numbers were about a quarter too high, and absorption near the edge was often only half the measured."}, "notes": ["The remaining notes are on the crystal's structure and ground state.", "The gap in r²SCAN is typically 20 to 30% too narrow, by our tests."], "structure": {"cell": {"a": 7.838, "b": 10.666, "c": 8.811, "beta": 106.53}, "sites": [["Rb", "4e", 0.1701, 0.1781, 0.0502], ["Sc", "4e", 0.2353, 0.5991, 0.2654], ["As", "4e", 0.1375, 0.5931, 0.8355], ["As", "4e", 0.4422, 0.6383, 0.6922], ["O", "4e", 0.0007, 0.0114, 0.2221], ["O", "4e", 0.086, 0.7353, 0.756], ["O", "4e", 0.1464, 0.5887, 0.0244], ["O", "4e", 0.3074, 0.6087, 0.5127], ["O", "4e", 0.3507, 0.5521, 0.8221], ["O", "4e", 0.3534, 0.0808, 0.7782], ["O", "4e", 0.4523, 0.7124, 0.2523]], "relaxed_in": "r²SCAN", "starting_structure": "a measured one from the Crystallography Open Database"}, "values": {"refractive_index_at_long_wavelengths": 1.67, "electronic_permittivity": 2.8, "refractive_index_at_589_nm": 1.69, "refractive_index_at_589_nm_by_polarisation": {"at 12° from a": 1.68, "along b": 1.69, "at 29° from c": 1.71}, "birefringence_at_long_wavelengths": 0.023, "birefringence_at_589_nm": 0.024, "abbe_number": 49, "onset_of_direct_absorption_at_1_per_μm_eV": 6.36, "onset_above_band_gap_eV": 0.52, "onset_of_direct_absorption_at_10_per_μm_eV": 6.78, "direct_absorption_at_589_nm_per_μm": 0, "efficiency_of_an_ideal_solar_cell_0.5_μm_thick_by_direct_absorption_percent": 0.0}, "ground_state": {"method": "r²SCAN", "program": "dft", "energy_above_hull_meV_per_atom": 0, "magnetic_order": "none"}, "notes_on_the_results": {"notes": ["Every transition is moved up by 1.21 eV, which makes the least direct gap 5.90 eV, as in HSE06. The band gap in HSE06 is 5.84 eV, and without phonons nothing is absorbed between the two.", "The transition across r²SCAN's least direct gap, at Γ, is forbidden or nearly so: its Kane energy 2|p|²/m is under 0.01 eV. The first transition at that point whose mean Kane energy is 1 eV or more lies 0.76 eV higher.", "Direct absorption that is under 1 per μm, but can still matter in a thick piece, begins at the least direct gap of 5.90 eV.", "Some polarisation reaches 1 per μm at 6.26 eV, and at 6.53 eV all of them do, a spread of 0.27 eV. The first polarisation lies along b and the last nearly perpendicular to the ab plane, 90° apart.", "Up to 13 eV, the mean ε₂, smoothed by 0.1 eV, has peaks of 3.8 at 7.6 eV and 2.8 at 11.8 eV.", "The onsets share the error of HSE06's gap. In our tests on crystals other than halides to which it gave 4 to 6 eV, HSE06 missed 14 measured band gaps by 0.4 eV on average, nearly always too narrow, and 28 edges of absorption by as much, either way."]}, "run_times": {"this_property": ["HSE06 single point with band energies (44 atoms, 8 k-points, bands at 4 k-points): 43 s on 32 vCPUs (AMD EPYC).", "r²SCAN single point with independent-particle optics (44 atoms, 24 k-points, 348 bands, k·p interpolation between the k-points): 67 s on 16 vCPUs (AMD EPYC).", "r²SCAN single point with independent-particle optics (44 atoms, 24 k-points, 1 k-point for the optics, 108 empty bands): 40 s on 16 vCPUs (AMD EPYC).", "Together these used 51 vCPU-minutes."]}}